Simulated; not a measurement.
{"formula": "In2(O2)F6", "space_group": "Fmmm", "property": "magnetic ground state among collinear orders", "method": {"name": "r²SCAN+rVV10", "program": "dft", "known_error": "On insulators without a U in our tests, it told rightly whether a magnet has a net moment or is an antiferromagnet in 124 of 135, missed measured ordered moments by 0.4 μB on average, and gave an order to 9 of 22 that really have none. Its competing phases and elements may have used any of our builds. Put on one zero, their energies agreed within 0.13 meV per atom in nine of ten, but about one magnetic run in fifty ended in another state."}, "notes": ["The formula unit of a net moment is InOF₃.", "The moments are spins alone, and a site's is that within a sphere whose radius is about 0.4 of its atom's shortest bond.", "Where the moments lie on non-metals, the gap in r²SCAN+rVV10 can be far narrower than a hybrid functional's."], "caution": "Some of these results are doubtful; see the notes after them.", "structure": {"cell": {"a": 6.527, "b": 8.291, "c": 12.473}, "sites": [["In", "8f", 0.25, 0.25, 0.25], ["O", "8g", 0.0923, 0, 0], ["F", "8d", 0.25, 0, 0.25], ["F", "16m", 0, 0.2431, 0.3545]], "relaxed_in": "r²SCAN+rVV10", "starting_structure": "a calculated one from the Alexandria database"}, "values": {"magnetic_order": "ferromagnetic", "kind_of_order_is_decided_in_this_method": false, "net_moment_μB_per_formula_unit": 1.0, "magnetisation_T": 0.14, "site_moments_μB": {"O": 0.57}}, "ground_state": {"method": "r²SCAN+rVV10", "program": "dft", "energy_above_hull_meV_per_atom": 91}, "notes_on_the_results": {"notes": ["The lowest orders that were compared lie within 1 meV per magnetic atom of each other, so in this method the crystal would order only below about 10 K, if at all, unless other pairs of spins couple more strongly.", "In a separate calculation of its elastic constants at 0 K, a strain lowered the structure's energy, so it came out mechanically unstable. These values are for it undistorted.", "The magnetic order is undecided, since the lowest states are too close to rank with confidence. One of them has opposed spins and no net moment, and the values are for another.", "This is the lowest state found from ten collinear starts. With the full k-points, and relaxed only where that promised a gain, the best other state, in which the share of O–O pairs that are opposed is all at 4.63 Å and all at 6.57 Å, lies within 0.1 meV per O of it."]}}